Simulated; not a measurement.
{"formula": "RuC4O4", "space_group": "Ibam", "property": "dielectric response", "method": {"name": "r²SCAN perturbation theory for the field, and r²SCAN+rVV10 finite displacements for the vibrations, at 0 K", "program": "dft", "known_error": "In our tests against measurements, in r²SCAN, electronic permittivities under 5, in transition metals' compounds, were typically 10% off (4 crystals), and static ones under 20 were 4% off (85, mostly measured at room temperature)."}, "notes": ["The indices and the reflectance, at normal incidence, hold well below the gap and above the vibrations, and the polarisability is by Clausius and Mossotti's relation. A single permittivity is a mean over directions, and the single index and the reflectance follow from the mean electronic permittivity. The principal indices are listed lowest first, and the birefringence is their spread.", "Tensors have x along a and y in the plane of a and b, and a Born tensor is that of the atom at its site's listed position, with a row for each direction of the field. An element's sites are numbered in the structure's order.", "The listed frequencies are harmonic, at Γ and transverse, with each degenerate set given once. Stability away from Γ wasn't calculated.", "The remaining notes are on the crystal's structure and ground state.", "The gap in r²SCAN+rVV10 is typically 20 to 30% too narrow, by our tests."], "structure": {"cell": {"a": 6.768, "b": 13.975, "c": 5.726}, "sites": [["Ru", "4c", 0, 0, 0], ["C", "8j", 0.1211, 0.1257, 0], ["C", "8j", 0.2578, 0.9403, 0], ["O", "8j", 0.0904, 0.4045, 0], ["O", "8j", 0.1923, 0.1998, 0]], "relaxed_in": "r²SCAN+rVV10", "starting_structure": "a calculated one from the Materials Project"}, "values": {"static_permittivity": 6.43, "electronic_permittivity": 3.57, "ionic_permittivity": 2.87, "refractive_index": 1.89, "principal_refractive_indices": [1.724, 1.788, 2.13], "birefringence": 0.406, "reflectance_below_the_gap": 0.095, "electronic_polarisability_Å3_per_formula_unit": 14.9, "static_permittivity_tensor": [[3.87, 0, 0], [0, 3.44, 0], [0, 0, 12.0]], "electronic_permittivity_tensor": [[3.2, 0, 0], [0, 2.97, 0], [0, 0, 4.54]], "born_charges_e": [{"site": "Ru", "mean": -3.53, "tensor": [[-2.64, 0.02, 0], [-0.1, -2.27, 0], [0, 0, -5.68]]}, {"site": "C1", "mean": 1.99, "tensor": [[1.13, 1.18, 0], [1.05, 2.85, 0], [0, 0, 1.98]]}, {"site": "C2", "mean": 2.05, "tensor": [[3.2, -1.23, 0], [-0.95, 0.95, 0], [0, 0, 2.01]]}, {"site": "O1", "mean": -1.17, "tensor": [[-2.35, -0.92, 0], [-0.72, -0.59, 0], [0, 0, -0.58]]}, {"site": "O2", "mean": -1.1, "tensor": [[-0.66, -0.94, 0], [-0.82, -2.07, 0], [0, 0, -0.56]]}], "infrared_active_frequencies_cm-1": [44, 49, 67, 67, 92, 99, 121, 136, 401, 403, 408, 411, 457, 542, 604, 606, 611, 612, 2002, 2014, 2018, 2029], "permittivity_that_each_adds": [0.0, 0.05, 0.0, 1.75, 0.02, 0.01, 0.0, 0.0, 0.0, 0.03, 0.05, 0.02, 0.0, 0.68, 0.0, 0.04, 0.01, 0.03, 0.09, 0.02, 0.01, 0.06], "other_optical_frequencies_cm-1": [48, 56, 83, 85, 90, 95, 113, 119, 150, 162, 231, 362, 364, 436, 437, 462, 466, 467, 475, 477, 482, 485, 516, 517, 653, 2065, 2068, 2082, 2177], "highest_polar_longitudinal_frequency_cm-1": 2099}, "ground_state": {"method": "r²SCAN+rVV10", "program": "dft", "energy_above_hull_meV_per_atom": 230, "magnetic_order": "none"}, "notes_on_the_results": {"notes": ["Of the 2.87 that the ions add to the mean permittivity, 1.75 comes from the vibration at 67 cm⁻¹ (kinetic energy 57% O and 42% Ru) and 0.68 from that at 542 cm⁻¹ (77% C and 14% O). The polar vibrations' mean frequency, weighted by what each adds and taken over inverse squares, is 84 cm⁻¹.", "The lowest optical vibration's kinetic energy is 46% Ru, 32% O and 22% C, and the highest one's 62% C and 38% O.", "The structure's symmetry forbids piezoelectricity."]}, "run_times": {"this_property": ["r²SCAN+rVV10 finite-difference Γ-point phonons with their ground state (18 atoms, 72 k-points): 7 s on one H100 GPU.", "r²SCAN DFPT permittivity and Born charges with their ground state (18 atoms, 72 k-points, further k-points of its own for the field's response): 13 s on 16 vCPUs (AMD EPYC).", "Together these used 3.5 vCPU-minutes and 7 s of an H100."]}}